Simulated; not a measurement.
{"formula": "Mg2RuO4", "space_group": "P4_122", "property": "a calculation that gave no result", "of": {"calculation": "the electrons' response", "settings": {"functional": "hse06"}}, "method": {"name": "the electrons' response in HSE06, for the crystal as relaxed in r²SCAN", "program": "dft"}, "notes": ["The remaining notes are on the crystal's structure and ground state.", "r²SCAN can choose the wrong magnetic order, or give one to a crystal that really has none."], "caution": "The crystal's structure or ground state is in some doubt; see the notes after the results.", "structure": {"cell": {"a": 6.006, "c": 8.396}, "sites": [["Mg", "4a", 0, 0.2555, 0], ["Mg", "4c", 0.2374, 0.2374, 0.375], ["Ru", "4b", 0.5, 0.2623, 0], ["O", "8d", 0.0352, 0.2616, 0.7546], ["O", "8d", 0.2539, 0.4932, 0.993]], "relaxed_in": "r²SCAN", "starting_structure": "a calculated one from the Alexandria database"}, "ground_state": {"method": "r²SCAN", "program": "dft", "energy_above_hull_meV_per_atom": 35, "magnetic_order": "antiferromagnetic"}, "notes_on_the_results": {"notes": ["It was stopped before it finished.", "The remaining notes are on the crystal's structure and ground state.", "Without a U, the gap in r²SCAN of a compound with moments on an open d shell can be several times too narrow.", "The ground state leaves out spin–orbit coupling, which is strong on Ru, and can change or remove the moments, and with them the order and any gap."]}, "run_times": {"this_calculation": ["HSE06 single point (56 atoms, 3×3×3 k-mesh, spin-polarised): 2.8 min on 16 vCPUs (AMD EPYC).", "HSE06 DFPT permittivity and Born charges with their ground state, unfinished (56 atoms, 3×3×3 k-mesh, spin-polarised): 10 h on 32 vCPUs (AMD EPYC).", "Together these used 321 vCPU-hours."]}}